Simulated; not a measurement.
{"formula": "CsAuI3", "space_group": "I4/mmm", "property": "dielectric response", "method": {"name": "r²SCAN perturbation theory for the field, and r²SCAN+rVV10 finite displacements for the vibrations, at 0 K", "program": "dft", "known_error": "In our tests against measurements, in r²SCAN, electronic permittivities over 5, in transition metals' compounds, were typically 16% too high (12 crystals), and static ones under 20 in those compounds were 13% off (10, mostly measured at room temperature)."}, "notes": ["In our tests on crystals that have gaps under 1.5 eV and no Pb or Bi, the electronic permittivity was up to 40% off.", "The indices and the reflectance, at normal incidence, hold well below the gap and above the vibrations, and the polarisability is by Clausius and Mossotti's relation. A single permittivity is a mean over directions, and the single index and the reflectance follow from the mean electronic permittivity. The principal indices are listed lowest first, and the birefringence is their spread.", "Tensors have x along a and y in the plane of a and b, and a Born tensor is that of the atom at its site's listed position, with a row for each direction of the field. An element's sites are numbered in the structure's order.", "The listed frequencies are harmonic, at Γ and transverse, with each degenerate set given once. Stability away from Γ wasn't calculated.", "The values leave out spin–orbit coupling."], "caution": "Some of these results are doubtful; see the notes after them.", "values": {"static_permittivity": 16.0, "electronic_permittivity": 11.8, "ionic_permittivity": 4.17, "refractive_index": 3.44, "principal_refractive_indices": [2.224, 3.904, 3.904], "birefringence": 1.68, "reflectance_below_the_gap": 0.302, "electronic_polarisability_Å3_per_formula_unit": 37.8, "static_permittivity_tensor": [[19.9, 0, 0], [0, 19.9, 0], [0, 0, 8.13]], "electronic_permittivity_tensor": [[15.2, 0, 0], [0, 15.2, 0], [0, 0, 4.95]], "born_charges_e": [{"site": "Cs", "mean": 1.38, "tensor": [[1.38, 0, 0], [0, 1.38, 0], [0, 0, 1.39]]}, {"site": "Au1", "mean": -0.63, "tensor": [[-1.79, 0, 0], [0, -1.79, 0], [0, 0, 1.69]]}, {"site": "Au2", "mean": 1.48, "tensor": [[2.07, 0, 0], [0, 2.07, 0], [0, 0, 0.31]]}, {"site": "I1", "mean": -1.31, "tensor": [[-1.29, 0, 0], [0, -1.29, 0], [0, 0, -1.35]]}, {"site": "I2", "mean": -0.25, "tensor": [[-0.11, -0.28, 0], [-0.28, -0.11, 0], [0, 0, -0.52]]}], "infrared_active_frequencies_cm-1": [35, 37, 47, 59, 63, 72, 85, 177, 191], "permittivity_that_each_adds": [0.9, 1.45, 1.38, 0.05, 0.12, 0.07, 0.13, 0.04, 0.05], "other_optical_frequencies_cm-1": [25, 27, 34, 34, 45, 56, 75, 96, 122, 155], "highest_polar_longitudinal_frequency_cm-1": 193}, "structure": {"cell": {"a": 8.216, "c": 11.992}, "sites": [["Cs", "4d", 0, 0.5, 0.25], ["Au", "2a", 0, 0, 0], ["Au", "2b", 0, 0, 0.5], ["I", "4e", 0, 0, 0.2183], ["I", "8h", 0.2689, 0.2689, 0]], "relaxed_in": "r²SCAN+rVV10", "starting_structure": "a measured one from the Crystallography Open Database"}, "ground_state": {"method": "r²SCAN+rVV10", "program": "dft", "energy_above_hull_meV_per_atom": 0, "magnetic_order": "none"}, "notes_on_the_results": {"notes": ["The least direct gap is only 0.56 eV in r²SCAN+rVV10, whose gaps are usually too narrow, so the electronic permittivity and the figures that grow with it may be too large. In our tests r²SCAN's ε∞ was 7% above measurement in GaAs, but 29% in Cu₂O, whose band edge has d states.", "Of the 4.17 that the ions add to the mean permittivity, 1.45 comes from the vibration at 37 cm⁻¹ (kinetic energy 74% Cs and 17% Au), 1.38 from that at 47 cm⁻¹ (69% I and 31% Au) and 0.90 from that at 35 cm⁻¹ (75% Cs, 15% Au and 11% I). The polar vibrations' mean frequency, weighted by what each adds and taken over inverse squares, is 41 cm⁻¹.", "The lowest optical vibration's kinetic energy is 100% I, and the highest one's 52% Au and 48% I.", "The structure's symmetry forbids piezoelectricity.", "The remaining notes are on the crystal's structure and ground state.", "Only estimates put some other structures of this formula higher, so one may still be lower. They rest partly on a stored DFT result in the DFT code's r²SCAN, shifted by a fit to the scale of the DFT code's r²SCAN+rVV10, and partly on a structure that a learned potential relaxed, and DFT didn't.", "In our tests on compounds of Rh, Ir, Pd, Pt or Au with oxygen or a halogen, so narrow a gap in r²SCAN+rVV10 was typically 45 to 65% narrower than HSE06's, which may itself be too wide."]}, "run_times": {"this_property": ["r²SCAN+rVV10 finite-difference Γ-point phonons with their ground state (10 atoms, 5×5×5 k-mesh): 1.7 min on 16 vCPUs (AMD EPYC).", "r²SCAN DFPT permittivity and Born charges with their ground state (10 atoms, 5×5×5 k-mesh, 9×9×9 k-mesh for the density and further k-points of its own for the field's response): 91 s on 16 vCPUs (AMD EPYC).", "Together these used 51 vCPU-minutes."]}}